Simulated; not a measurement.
{"formula": "InGeWO6", "space_group": "P4_2nm", "property": "relaxed structure and formation energy", "method": {"name": "r²SCAN+U (U = 3 eV on W)", "program": "dft", "known_error": "On oxides and halides with a U in our tests, it missed measured formation enthalpies by 0.03 eV per atom and volumes by 1% on average. Its competing phases and elements may have used one too. Put on one zero, their energies agreed within 0.13 meV per atom in nine of ten, but about one magnetic run in fifty ended in another state."}, "notes": ["A learned potential took the relaxation's first steps, and DFT finished it. No distortion of lower symmetry was looked for, except any that an order of spins or orbitals brings, so the crystal may be unstable against one.", "The values with spin–orbit coupling rest on a further run, with no atom moved and the spins started along c. All the others leave it out.", "The hull is built from a list of measured and predicted phases of these elements, in the same method. Most of those were relaxed by a learned potential and then loosely by DFT, which in a few left the potential's cell as it was.", "The energies of the metals with a U, and of O₂, F₂ and Cl₂, each have a shift that is fitted to measured formation enthalpies.", "A label such as O1 counts that element's sites, in the structure's order.", "Our list of phases has no other structure of this formula, so none was compared.", "The formation energy isn't corrected for spin–orbit coupling.", "The gap in r²SCAN+U may be too narrow, but a U on Mo or W can also open a gap in a crystal that is really a metal.", "The magnetic orders were compared without spin–orbit coupling, which is strong on W, and can change which is lowest.", "r²SCAN+U can choose the wrong magnetic order, or give one to a crystal that really has none.", "A U can give moments to a compound with one d electron that really has none, as it does the metal SrVO₃, and VO₂, whose ions really pair."], "caution": "Some of these results are doubtful; see the notes after them.", "values": {"formation_energy_eV_per_atom": -1.991, "energy_above_hull_meV_per_atom": 35, "band_gap_eV": 2.38, "gap_is_direct": false, "least_direct_gap_eV": 2.43, "density_g_per_cm3": 7.8, "volume_Å3_per_atom": 11.06, "magnetic_order": "antiferromagnetic", "kind_of_order_is_decided_in_this_method": true, "net_moment_μB_per_formula_unit": 0.0, "band_gap_with_spin_orbit_eV": 2.35, "dimensions_of_bonding": 3, "is_polar": true, "nearest_neighbours_Å": {"Ge–O": 1.88, "W–O": 1.93, "In–O": 2.09}, "neighbours": {"In": "6 O (2 at 2.09, 2 at 2.14 and 2 at 2.18 Å) [InO₆ octahedron, angles 75 to 102°]", "Ge": "6 O (2 at 1.88, 2 at 1.92 and 2 at 1.94 Å) [GeO₆ octahedron, angles 75 to 99°]", "W": "6 O (2 at 1.93, 2 at 1.97 and 2 at 2.03 Å) [WO₆ octahedron, angles 73 to 101°]", "O1": "1 Ge at 1.92 Å, 1 W at 1.97 Å and 1 In at 2.09 Å", "O2": "1 W at 1.93 Å, 1 Ge at 1.94 Å (W–O–Ge 139°) and 1 In at 2.18 Å", "O3": "1 Ge at 1.88 Å, 1 W at 2.03 Å and 1 In at 2.14 Å"}, "shortest_distances_of_other_pairs_Å": {"Ge–W": 3.11, "In–Ge": 3.13, "In–W": 3.13}, "lowest_mixture_of_other_formulas": [{"formula": "InWO4", "space_group": "Cmmm", "share_of_atoms": 0.667, "formation_energy_eV_per_atom": -2.081, "structure_is_by_analogy": true}, {"formula": "GeO2", "space_group": "P4_2/mnm", "share_of_atoms": 0.333, "formation_energy_eV_per_atom": -1.917, "structure_is_from": "the Materials Project"}], "energy_above_that_mixture_meV_per_atom": 35}, "structure": {"cell": {"a": 4.609, "c": 9.372}, "sites": [["In", "2a", 0, 0, 0], ["Ge", "2a", 0, 0, 0.3343], ["W", "2a", 0, 0, 0.6657], ["O", "4c", 0.1799, 0.1799, 0.4962], ["O", "4c", 0.2047, 0.2047, 0.1841], ["O", "4c", 0.2117, 0.2117, 0.825]], "relaxed_in": "r²SCAN+U (U = 3 eV on W)", "before_relaxation": {"source": "a calculated one from the Alexandria database", "space_group": "P4_2nm", "cell": {"a": 4.688, "c": 9.492}, "sites": [["In", "2a", 0, 0, 0], ["Ge", "2a", 0, 0, 0.3342], ["W", "2a", 0, 0, 0.6664], ["O", "4c", 0.1804, 0.1804, 0.4957], ["O", "4c", 0.2024, 0.2024, 0.1829], ["O", "4c", 0.2109, 0.2109, 0.8248]]}}, "notes_on_the_results": {"notes": ["Through its 6 O, In shares edges with 1 Ge and 1 W, and corners with 4 Ge and 4 W. Through its 6 O, Ge shares edges with 1 In and 1 W, and corners with 4 In and 4 W. Through its 6 O, W shares edges with 1 In and 1 Ge, and corners with 4 In and 4 Ge.", "The formation energy is relative to tetragonal In, diamond Ge, W's fitted energy and O₂'s fitted energy.", "Occupations of the d shells' natural orbitals, out of 1 for each spin, with U = 3 eV on W: W, majority 0.96, 0.38, 0.35, 0.30 × 2 and minority 0.36, 0.35, 0.27, 0.26, 0.14.", "The electrons with a U may settle in several states, and this is the lowest that a search found in this cell.", "The band gap is indirect, from a point near k = (0.26, 0.26, 0) to a point near k = (0.3, 0.3, 0.5). The least direct gap lies at a point near k = (0.29, 0.29, 0). Here k is in the reciprocal axes of the conventional cell."]}, "run_times": {"relaxation_and_ground_state": ["The learned potential PET-MAD, first guess at the structure, which DFT may not use (18 atoms): 14 s on 4 vCPUs (AMD EPYC).", "r²SCAN+U single point, 11 runs: from 12 s (18 atoms, 75 k-points, light settings) to 49 s (18 atoms, 192 k-points, spin-polarised) on 4 vCPUs (AMD EPYC), summing to 4.9 min.", "r²SCAN+U single point, 4 runs (spin-polarised): from 18 s (36 atoms, 32 k-points, light settings) to 29 s (18 atoms, 192 k-points) on 16 vCPUs (AMD EPYC), summing to 83 s.", "r²SCAN+U search for the lowest filling of the orbitals, 2 runs (18 atoms, spin-polarised, light settings): 16 s (16 k-points) and 2.6 min (18 k-points) on 4 vCPUs (AMD EPYC).", "r²SCAN+U relaxation (18 atoms, 75 k-points, spin-polarised, 6 steps): 19 s on 16 vCPUs (AMD EPYC).", "r²SCAN+U single point with band energies, 3 runs (18 atoms, 192 k-points, spin-polarised): from 31 s (bands at 36 k-points) to 49 s (bands at 53 k-points) on 16 vCPUs (AMD EPYC), summing to 1.9 min.", "r²SCAN+U single point with band energies (18 atoms, 36 k-points, bands at 19 k-points, spin-polarised): 38 s on 4 vCPUs (AMD EPYC).", "r²SCAN+U+SOC single point with band energies (18 atoms, 36 k-points, bands at 19 k-points): 62 s on 16 vCPUs (AMD EPYC).", "Together these used 1.8 vCPU-hours."]}}